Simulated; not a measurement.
{"formula": "Be2PN3", "space_group": "Cmc2_1", "property": "point defect", "of": {"defect": "Al on Be's site"}, "method": {"name": "HSE06 supercell at one k-point, with the atoms held where r²SCAN left them after a search in PBEsol, and corrected for its size", "program": "VASP 6.6.1, with our DFT code for the band gap and the permittivities, and pydefect 0.10.1 for the correction"}, "notes": ["Charges from +1 to −1 were calculated, in a supercell of 96 atoms whose images lie 9.7 Å apart. There, at one mean-value k-point, away from Γ, VASP relaxed nine defect structures with PBEsol, and then, with r²SCAN, the best at each charge that the defect held. A relaxation stops, often at its first step in the second functional, once it is predicted to gain under 4 meV more in the first or 8 meV in the second, and that gain is counted. One that runs out of steps may have up to 50 meV left. The size correction (after Kumagai and Oba) uses a static permittivity of 8.3 to 9.4 by axis.", "Only the nearest neighbours are listed, so longer bonds may be left out.", "The remaining notes are on the crystal's structure and ground state.", "The gap in r²SCAN is typically 20 to 30% too narrow, by our tests."], "caution": "Some of these results are doubtful; see the notes after them.", "structure": {"cell": {"a": 8.428, "b": 4.873, "c": 4.564}, "sites": [["Be", "8b", 0.1714, 0.1613, 0], ["P", "4a", 0, 0.3236, 0.484], ["N", "4a", 0, 0.3509, 0.8554], ["N", "8b", 0.16, 0.1733, 0.3794]], "relaxed_in": "r²SCAN", "starting_structure": "a calculated one, made by putting other elements into a structure from the Materials Project or the Crystallography Open Database and relaxing it with the learned potential PET-OMat"}, "values": {"host_band_gap_eV": 6.33, "stable_charges": null, "transition_levels": [{"charges": "+1/-1", "above_valence_band_eV": null, "below_conduction_band_eV": null}]}, "ground_state": {"method": "r²SCAN", "program": "our DFT code", "energy_above_hull_meV_per_atom": 0, "magnetic_order": "none"}, "notes_on_the_results": {"notes": ["VASP then ran HSE06 on two of the defect's structures and on the perfect cell, with the atoms held. Those are the states that were stable in r²SCAN or might become so, and the hybrid hasn't tested any other charge. The valence-band top is the perfect cell's highest level, moved by r²SCAN's step from its k-point to the true top, and the gap of 6.3 eV is HSE06's by our DFT code.", "As the Fermi level rises through the gap, the defect's charge seems to go from +1 to −1. (+1/−1) isn't settled: at a charge of 0, the search for a trapped electron found only one that has at most a quarter of its orbital on any one atom, and whose depth this method can't give. Such a carrier can still be a small polaron that one atom shares with its neighbours. By r²SCAN or r²SCAN+rVV10, with the self-interaction taken out, most that we examined had over two thirds of their orbital on seven atoms. Whatever that state's energy, the charges +1 and −1 cross 5.36 eV above the valence-band top and 0.97 eV below the conduction-band bottom, so the donor level is at least that deep. The charge of −1 may not be stable at all, since the state at a charge of 0 may lie lower.", "Counting from the valence-band top, the study from r²SCAN's energies, in the same gap, has (+1/−1) unsettled at 5.40 eV. Not all of that study's levels are settled.", "At a charge of +1, it has 4 N at 1.81 to 1.87 Å, where Be had 4 N at 1.72 to 1.84 Å. At a charge of −1, it has 4 N at 1.86 to 1.90 Å and 1 P at 2.22 Å, where Be had 4 N at 1.72 to 1.84 Å.", "HSE06 often makes so wide a gap too narrow, by a few tenths of an eV or, in the widest, by over 2 eV, so levels may lie further from one edge or both than is given, and one just inside the true gap may be missed."], "on_the_method": {"known_error": "Twenty donors' levels were 0.13 eV from measured ones on average, but the eight deeper than 0.1 eV were 0.3 off and the worst 1.2."}}, "run_times": {"this_property": ["Our DFT code, r²SCAN single point (12 atoms, 90 k-points): 3 s on 4 vCPUs (AMD EPYC 9R45).", "Our DFT code, HSE06 single point with band energies (12 atoms, 64 k-points, bands at 4 k-points): 15 s on 16 vCPUs (AMD EPYC).", "Our DFT code, r²SCAN single point with band energies (12 atoms, 216 k-points, bands at 4 k-points): 4 s on 4 vCPUs (AMD EPYC 9R45).", "Our DFT code, r²SCAN DFPT Γ-point phonons, permittivity and Born charges with their ground state (12 atoms, 90 k-points, further k-points of its own for the field's response): 14 s on 16 vCPUs (AMD EPYC).", "pydefect, finite-size charge corrections, 16 runs: 2 to 3 s each on 4 vCPUs, summing to 33 s.", "Its runs, timed or not, include those on the perfect crystal, and the semilocal search for the defect's structures."]}}